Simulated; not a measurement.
{"formula": "Fr2TlAsCl6", "space_group": "Fm-3m", "property": "relaxed structure and formation energy", "method": {"name": "r²SCAN+rVV10", "program": "our DFT code", "known_error": "On compounds with a large volume per atom in our tests, it missed measured formation enthalpies by 0.06 eV per atom and volumes by 1.7% on average."}, "notes": ["A learned potential took the relaxation's first steps, and DFT finished it. No distortion of lower symmetry was looked for, except any that an order of spins or orbitals brings, so the crystal may be unstable against one.", "The values with spin–orbit coupling rest on a further run, with no atom moved. All the others leave it out. In our tests on six compounds, our DFT code and VASP differed by 0.01 eV per atom on average in the coupling's effect on the formation energy.", "The hull is built from a list of measured and predicted phases of these elements, in the same method. Most of those were relaxed by a learned potential and then loosely by DFT, which in a few left the potential's cell as it was.", "Our list of phases has no other structure of this formula, so none was compared.", "Nearly all the compounds of Fr from which the hull is built are copies of like elements' compounds, so a missing competing phase is likelier than usual.", "Francium has no stable isotope, so this crystal is radioactive.", "Without spin–orbit coupling, the gap in r²SCAN+rVV10 of a halide of Tl or Pb is typically about 10% too narrow.", "With spin–orbit coupling a gap in r²SCAN+rVV10 is usually too narrow, so it needn't be nearer the real one than the gap without."], "values": {"formation_energy_eV_per_atom": -1.554, "energy_above_hull_meV_per_atom": 20, "band_gap_eV": 1.53, "gap_is_direct": true, "least_direct_gap_eV": 1.53, "density_g_per_cm3": 4.79, "volume_Å3_per_atom": 32.49, "magnetic_order": "none", "formation_energy_with_spin_orbit_eV_per_atom": -1.537, "band_gap_with_spin_orbit_eV": 1.04, "least_direct_gap_with_spin_orbit_eV": 1.04, "dimensions_of_bonding": 3, "is_polar": false, "nearest_neighbours_Å": {"As–Cl": 2.49, "Tl–Cl": 2.96, "Fr–Cl": 3.87}, "neighbours": {"Fr": "12 Cl at 3.87 Å [FrCl₁₂ cuboctahedron]", "Tl": "6 Cl at 2.96 Å [TlCl₆ octahedron]", "As": "6 Cl at 2.49 Å [AsCl₆ octahedron]", "Cl": "1 As at 2.49 Å, 1 Tl at 2.96 Å (As–Cl–Tl 180°) and 4 Fr at 3.87 Å"}, "lowest_mixture_of_other_formulas": [{"formula": "Fr3As2Cl9", "space_group": "P-3m1", "share_of_atoms": 0.7, "formation_energy_eV_per_atom": -1.578, "structure_is_by_analogy": true}, {"formula": "TlCl", "space_group": "Pm-3m", "share_of_atoms": 0.2, "formation_energy_eV_per_atom": -1.214, "structure_is_from": "the Materials Project"}, {"formula": "FrCl", "space_group": "Pm-3m", "share_of_atoms": 0.1, "formation_energy_eV_per_atom": -2.266, "structure_is_by_analogy": true}], "energy_above_that_mixture_meV_per_atom": 20}, "structure": {"cell": {"a": 10.913}, "sites": [["Fr", "8c", 0.25, 0.25, 0.25], ["Tl", "4a", 0, 0, 0], ["As", "4b", 0.5, 0.5, 0.5], ["Cl", "24e", 0.2716, 0, 0]], "relaxed_in": "r²SCAN+rVV10", "before_relaxation": {"source": "a guess, made by putting other elements into another crystal's structure, with its cell estimated from like compounds, by learned potentials and a fit to DFT's volumes", "space_group": "Fm-3m", "cell": {"a": 11.091}, "sites": [["Fr", "8c", 0.25, 0.25, 0.25], ["Tl", "4a", 0, 0, 0], ["As", "4b", 0.5, 0.5, 0.5], ["Cl", "24e", 0.2722, 0, 0]]}}, "notes_on_the_results": {"notes": ["Through its 6 Cl, Tl shares corners with 6 As. Through its 6 Cl, As shares corners with 6 Tl. That count leaves out Fr.", "The formation energy is relative to bcc Fr (a calculated form, as the solid has never been made), hcp Tl, grey As and Cl₂ molecules.", "The relaxed crystal is itself among the listed phases, one built by analogy with a form of Cs₂TlAsCl₆.", "No moments survive from a start with parallel spins.", "The band gap is direct, at Γ."]}, "run_times": {"relaxation_and_ground_state": ["The learned potential PET-MAD, first guess at the structure, which DFT may not use (10 atoms): 6 s on 4 vCPUs (AMD EPYC).", "Our DFT code, r²SCAN+rVV10 single point, 2 runs (10 atoms, 3×3×3 k-mesh): 19 s and 52 s (spin-polarised) on 4 vCPUs (Intel Xeon).", "Our DFT code, r²SCAN+rVV10 relaxation (10 atoms, 3×3×3 k-mesh, 4 steps): 88 s on 4 vCPUs (Intel Xeon).", "Our DFT code, r²SCAN+rVV10 relaxation (10 atoms, 5×5×5 k-mesh, 3 steps): 22 s on 16 vCPUs (Intel Xeon).", "Our DFT code, r²SCAN+rVV10 single point with band energies, 2 runs (10 atoms, 3×3×3 k-mesh): 28 s (bands at 20 k-points) and 33 s (bands at 2 k-points) on 4 vCPUs (Intel Xeon).", "Our DFT code, r²SCAN+rVV10+SOC single point with band energies, 2 runs (10 atoms, 3×3×3 k-mesh): 52 s (bands at 6 k-points) and 69 s (with a search for the band edges over many further k-points) on 16 vCPUs (Intel Xeon).", "Together these used 53 vCPU-minutes."]}}